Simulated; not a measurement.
{"material": "amorphous Ta₀.₆Si₀.₄O₁.₆₇N₀.₄₂ on GaN", "family": "amorphous insulators on GaN and silicon carbide", "design": {"channel": "GaN", "host": "Ta", "guest": "Si", "share": 0.4, "nitrogen": 0.2}, "what": "one periodic stack of amorphous Ta₀.₆Si₀.₄O₁.₆₇N₀.₄₂ and GaN(0001), with two interfaces", "formula": "Ga120Ta21H18N137O64Si14", "method": "Quenched from the melt with the learned potential PET-MAD, and partly relaxed in r²SCAN with the channel's inner planes held. The barriers use this stack's line-up, HSE06 edges for the channel, and dielectric-dependent PBE0 edges for the vibrating glass. The channel is two mirrored halves, whose backs are capped with hydrogen and face each other across a gap.", "check_against_measurements": {"summary": "Barriers for holes were compared with 18 photoemission values from three groups, mostly of simple oxides on GaN. A change of insulator within one group's values was 0.63 eV off, against 1.03 eV for predicting no change, but among the metal oxides alone it was hardly better than predicting no change. Barriers for electrons failed the same check (1.6 eV off, no better than no change), and oxynitrides, the interface's own dipole and the other properties are unchecked.", "properties": {"barrier for holes": {"bar": "missed, with an error in a change of 0.63 eV, where 0.5 was allowed and predicting no change gives 1.03", "least_change_taken_as_resolved": "0.65 eV"}}, "failed": {"barrier for electrons": "an error in a change of 1.63 eV, against a bar of 0.50 and 1.60 for predicting no change"}}, "caveats": ["The hybrid's gaps of these glasses can miss those of real films by about 2 eV either way. Silica's is 9.9 eV against a measured 8.9 (Afanas'ev and Stesmans, 2000), and MgO's barriers on GaN are 2.3 eV for holes and 0.1 for electrons, against a measured 1.2 and 2.8 (Supardan and colleagues, 2019)."], "caution": "Some of these results are doubtful; see the notes after them.", "against_photoemission": "This very pair wasn't compared. In the check's Ta₂O₅ on GaN, the insulator's conduction edge over the channel's valence edge is 0.78 eV above one group's measured value, and the barrier for holes is 0.44 eV above one group's measured value. Nitrogen moves the valence edge, and this design may miss by another amount.", "quench_ps": 13.8, "barriers_ev": {"electrons": 1.669, "holes": 0.091}, "r2scan_gap_at_one_k_point_ev": 1.113, "largest_force_left_ev_angstrom": 0.108, "structure_from_learned_potential": {"lattice_angstrom": [[9.567, 5.524, 0.0], [-9.567, 5.524, 0.0], [0.0, 0.0, 45.99]], "sites_fractional": [["Ga", 0.0041, 0.4988, 0.6117], ["Ga", 0.1639, 0.8304, 0.6091], ["Ga", 0.0058, 0.9985, 0.6142], ["Ga", 0.1708, 0.3289, 0.6103], ["Ga", 0.3388, 0.6699, 0.6072], ["Ga", 0.3373, 0.1601, 0.6125], ["Ga", 0.5003, 0.5011, 0.6124], ["Ga", 0.6734, 0.8333, 0.6068], ["Ga", 0.5094, 0.0037, 0.6067], ["Ga", 0.6738, 0.3359, 0.6094], ["Ga", 0.8345, 0.6657, 0.6087], ["Ga", 0.8391, 0.1674, 0.6091], ["N", 0.1688, 0.6669, 0.5961], ["N", 0.3342, 0.9955, 0.5963], ["N", 0.1724, 0.1619, 0.5972], ["N", 0.3346, 0.4994, 0.5965], ["N", 0.5053, 0.834, 0.5939], ["N", 0.5005, 0.332, 0.5983], ["N", 0.6652, 0.6614, 0.5957], ["N", 0.8429, 0.0014, 0.5964], ["N", 0.6757, 0.1722, 0.5945], ["N", 0.841, 0.5022, 0.5959], ["N", 0.0023, 0.835, 0.5955], ["N", 0.0067, 0.3354, 0.5957], ["Ga", 0.1659, 0.6663, 0.5535], ["Ga", 0.3327, 0.9997, 0.5536], ["Ga", 0.1669, 0.165, 0.5546], ["Ga", 0.3334, 0.4991, 0.5538], ["Ga", 0.5005, 0.8334, 0.5523], ["Ga", 0.4994, 0.333, 0.5547], ["Ga", 0.6659, 0.6649, 0.5534], ["Ga", 0.8362, 0.001, 0.5538], ["Ga", 0.6687, 0.1682, 0.5528], ["Ga", 0.8351, 0.5005, 0.5537], ["Ga", 0.0003, 0.8346, 0.5536], ["Ga", 0.0013, 0.3343, 0.5538], ["N", 0.0, 0.5, 0.5397], ["N", 0.1667, 0.8333, 0.5397], ["N", 0.0, 0.0, 0.5397], ["N", 0.1667, 0.3333, 0.5397], ["N", 0.3333, 0.6667, 0.5397], ["N", 0.3333, 0.1667, 0.5397], ["N", 0.5, 0.5, 0.5397], ["N", 0.6667, 0.8333, 0.5397], ["N", 0.5, 0.0, 0.5397], ["N", 0.6667, 0.3333, 0.5397], ["N", 0.8333, 0.6667, 0.5397], ["N", 0.8333, 0.1667, 0.5397], ["Ga", 0.0, 0.5, 0.4971], ["Ga", 0.1667, 0.8333, 0.4971], ["Ga", 0.0, 0.0, 0.4971], ["Ga", 0.1667, 0.3333, 0.4971], ["Ga", 0.3333, 0.6667, 0.4971], ["Ga", 0.3333, 0.1667, 0.4971], ["Ga", 0.5, 0.5, 0.4971], ["Ga", 0.6667, 0.8333, 0.4971], ["Ga", 0.5, 0.0, 0.4971], ["Ga", 0.6667, 0.3333, 0.4971], ["Ga", 0.8333, 0.6667, 0.4971], ["Ga", 0.8333, 0.1667, 0.4971], ["N", 0.1667, 0.6667, 0.4832], ["N", 0.3333, 1.0, 0.4832], ["N", 0.1667, 0.1667, 0.4832], ["N", 0.3333, 0.5, 0.4832], ["N", 0.5, 0.8333, 0.4832], ["N", 0.5, 0.3333, 0.4832], ["N", 0.6667, 0.6667, 0.4832], ["N", 0.8333, 1.0, 0.4832], ["N", 0.6667, 0.1667, 0.4832], ["N", 0.8333, 0.5, 0.4832], ["N", 0.0, 0.8333, 0.4832], ["N", 1.0, 0.3333, 0.4832], ["Ga", 0.1667, 0.6667, 0.4407], ["Ga", 0.3333, 1.0, 0.4407], ["Ga", 0.1667, 0.1667, 0.4407], ["Ga", 0.3333, 0.5, 0.4407], ["Ga", 0.5, 0.8333, 0.4407], ["Ga", 0.5, 0.3333, 0.4407], ["Ga", 0.6667, 0.6667, 0.4407], ["Ga", 0.8333, 1.0, 0.4407], ["Ga", 0.6667, 0.1667, 0.4407], ["Ga", 0.8333, 0.5, 0.4407], ["Ga", 0.0, 0.8333, 0.4407], ["Ga", 1.0, 0.3333, 0.4407], ["N", 0.0, 0.5, 0.4267], ["N", 0.1667, 0.8333, 0.4267], ["N", 0.0, 0.0, 0.4267], ["N", 0.1667, 0.3333, 0.4267], ["N", 0.3333, 0.6667, 0.4267], ["N", 0.3333, 0.1667, 0.4267], ["N", 0.5, 0.5, 0.4267], ["N", 0.6667, 0.8333, 0.4267], ["N", 0.5, 0.0, 0.4267], ["N", 0.6667, 0.3333, 0.4267], ["N", 0.8333, 0.6667, 0.4267], ["N", 0.8333, 0.1667, 0.4267], ["Ga", 0.0, 0.5, 0.3842], ["Ga", 0.1667, 0.8333, 0.3842], ["Ga", 0.0, 0.0, 0.3842], ["Ga", 0.1667, 0.3333, 0.3842], ["Ga", 0.3333, 0.6667, 0.3842], ["Ga", 0.3333, 0.1667, 0.3842], ["Ga", 0.5, 0.5, 0.3842], ["Ga", 0.6667, 0.8333, 0.3842], ["Ga", 0.5, 0.0, 0.3842], ["Ga", 0.6667, 0.3333, 0.3842], ["Ga", 0.8333, 0.6667, 0.3842], ["Ga", 0.8333, 0.1667, 0.3842], ["N", 0.1667, 0.6667, 0.3703], ["N", 0.3333, 1.0, 0.3703], ["N", 0.1667, 0.1667, 0.3703], ["N", 0.3333, 0.5, 0.3703], ["N", 0.5, 0.8333, 0.3703], ["N", 0.5, 0.3333, 0.3703], ["N", 0.6667, 0.6667, 0.3703], ["N", 0.8333, 1.0, 0.3703], ["N", 0.6667, 0.1667, 0.3703], ["N", 0.8333, 0.5, 0.3703], ["N", 0.0, 0.8333, 0.3703], ["N", 1.0, 0.3333, 0.3703], ["H", 0.3333, 1.0, 0.3481], ["H", 0.1667, 0.1667, 0.3481], ["H", 0.3333, 0.5, 0.3481], ["H", 0.5, 0.8333, 0.3481], ["H", 0.6667, 0.6667, 0.3481], ["H", 0.6667, 0.1667, 0.3481], ["H", 0.8333, 0.5, 0.3481], ["H", 0.0, 0.8333, 0.3481], ["H", 1.0, 0.3333, 0.3481], ["Ga", 0.9974, 0.5037, 0.9991], ["Ga", 0.1726, 0.8446, 0.0014], ["Ga", 0.9998, 0.0044, 0.0027], ["Ga", 0.1634, 0.3424, 0.9984], ["Ga", 0.3408, 0.6678, 0.9989], ["Ga", 0.3341, 0.1665, 0.0068], ["Ga", 0.4991, 0.4996, 0.0011], ["Ga", 0.6673, 0.8362, 0.9977], ["Ga", 0.5037, 0.9976, 0.0008], ["Ga", 0.67, 0.3355, 0.0035], ["Ga", 0.8451, 0.6816, 0.9982], ["Ga", 0.8323, 0.1686, 0.0008], ["N", 0.1705, 0.6719, 0.0112], ["N", 0.3414, 0.0042, 0.0158], ["N", 0.1693, 0.1751, 0.0128], ["N", 0.3311, 0.499, 0.0146], ["N", 0.5025, 0.8325, 0.015], ["N", 0.5014, 0.3339, 0.0148], ["N", 0.6706, 0.6694, 0.0119], ["N", 0.8327, 0.0024, 0.0149], ["N", 0.6671, 0.1665, 0.0152], ["N", 0.8341, 0.51, 0.0141], ["N", 0.006, 0.8415, 0.0158], ["N", 0.9963, 0.3369, 0.0141], ["Ga", 0.1678, 0.6669, 0.0555], ["Ga", 0.3348, 0.9991, 0.0579], ["Ga", 0.1657, 0.1684, 0.057], ["Ga", 0.3326, 0.5, 0.0565], ["Ga", 0.5008, 0.8327, 0.0565], ["Ga", 0.5015, 0.3349, 0.0577], ["Ga", 0.6682, 0.6683, 0.0554], ["Ga", 0.8317, 0.9997, 0.0568], ["Ga", 0.6668, 0.1656, 0.0571], ["Ga", 0.8345, 0.5027, 0.0565], ["Ga", 0.0, 0.8334, 0.0574], ["Ga", 0.9991, 0.3337, 0.0564], ["N", 0.0, 0.5, 0.0704], ["N", 0.1667, 0.8333, 0.0704], ["N", 0.0, 0.0, 0.0704], ["N", 0.1667, 0.3333, 0.0704], ["N", 0.3333, 0.6667, 0.0704], ["N", 0.3333, 0.1667, 0.0704], ["N", 0.5, 0.5, 0.0704], ["N", 0.6667, 0.8333, 0.0704], ["N", 0.5, 0.0, 0.0704], ["N", 0.6667, 0.3333, 0.0704], ["N", 0.8333, 0.6667, 0.0704], ["N", 0.8333, 0.1667, 0.0704], ["Ga", 0.0, 0.5, 0.1129], ["Ga", 0.1667, 0.8333, 0.1129], ["Ga", 0.0, 0.0, 0.1129], ["Ga", 0.1667, 0.3333, 0.1129], ["Ga", 0.3333, 0.6667, 0.1129], ["Ga", 0.3333, 0.1667, 0.1129], ["Ga", 0.5, 0.5, 0.1129], ["Ga", 0.6667, 0.8333, 0.1129], ["Ga", 0.5, 0.0, 0.1129], ["Ga", 0.6667, 0.3333, 0.1129], ["Ga", 0.8333, 0.6667, 0.1129], ["Ga", 0.8333, 0.1667, 0.1129], ["N", 0.1667, 0.6667, 0.1269], ["N", 0.3333, 1.0, 0.1269], ["N", 0.1667, 0.1667, 0.1269], ["N", 0.3333, 0.5, 0.1269], ["N", 0.5, 0.8333, 0.1269], ["N", 0.5, 0.3333, 0.1269], ["N", 0.6667, 0.6667, 0.1269], ["N", 0.8333, 1.0, 0.1269], ["N", 0.6667, 0.1667, 0.1269], ["N", 0.8333, 0.5, 0.1269], ["N", 0.0, 0.8333, 0.1269], ["N", 1.0, 0.3333, 0.1269], ["Ga", 0.1667, 0.6667, 0.1694], ["Ga", 0.3333, 1.0, 0.1694], ["Ga", 0.1667, 0.1667, 0.1694], ["Ga", 0.3333, 0.5, 0.1694], ["Ga", 0.5, 0.8333, 0.1694], ["Ga", 0.5, 0.3333, 0.1694], ["Ga", 0.6667, 0.6667, 0.1694], ["Ga", 0.8333, 1.0, 0.1694], ["Ga", 0.6667, 0.1667, 0.1694], ["Ga", 0.8333, 0.5, 0.1694], ["Ga", 0.0, 0.8333, 0.1694], ["Ga", 1.0, 0.3333, 0.1694], ["N", 0.0, 0.5, 0.1833], ["N", 0.1667, 0.8333, 0.1833], ["N", 0.0, 0.0, 0.1833], ["N", 0.1667, 0.3333, 0.1833], ["N", 0.3333, 0.6667, 0.1833], ["N", 0.3333, 0.1667, 0.1833], ["N", 0.5, 0.5, 0.1833], ["N", 0.6667, 0.8333, 0.1833], ["N", 0.5, 0.0, 0.1833], ["N", 0.6667, 0.3333, 0.1833], ["N", 0.8333, 0.6667, 0.1833], ["N", 0.8333, 0.1667, 0.1833], ["Ga", 0.0, 0.5, 0.2259], ["Ga", 0.1667, 0.8333, 0.2259], ["Ga", 0.0, 0.0, 0.2259], ["Ga", 0.1667, 0.3333, 0.2259], ["Ga", 0.3333, 0.6667, 0.2259], ["Ga", 0.3333, 0.1667, 0.2259], ["Ga", 0.5, 0.5, 0.2259], ["Ga", 0.6667, 0.8333, 0.2259], ["Ga", 0.5, 0.0, 0.2259], ["Ga", 0.6667, 0.3333, 0.2259], ["Ga", 0.8333, 0.6667, 0.2259], ["Ga", 0.8333, 0.1667, 0.2259], ["N", 0.1667, 0.6667, 0.2398], ["N", 0.3333, 1.0, 0.2398], ["N", 0.1667, 0.1667, 0.2398], ["N", 0.3333, 0.5, 0.2398], ["N", 0.5, 0.8333, 0.2398], ["N", 0.5, 0.3333, 0.2398], ["N", 0.6667, 0.6667, 0.2398], ["N", 0.8333, 1.0, 0.2398], ["N", 0.6667, 0.1667, 0.2398], ["N", 0.8333, 0.5, 0.2398], ["N", 0.0, 0.8333, 0.2398], ["N", 1.0, 0.3333, 0.2398], ["H", 0.3333, 1.0, 0.262], ["H", 0.1667, 0.1667, 0.262], ["H", 0.3333, 0.5, 0.262], ["H", 0.5, 0.8333, 0.262], ["H", 0.6667, 0.6667, 0.262], ["H", 0.6667, 0.1667, 0.262], ["H", 0.8333, 0.5, 0.262], ["H", 0.0, 0.8333, 0.262], ["H", 1.0, 0.3333, 0.262], ["O", 0.1276, 0.0447, 0.716], ["Ta", 0.0633, 0.9004, 0.9385], ["O", 0.3363, 0.7042, 0.7872], ["O", 0.192, 0.8363, 0.7626], ["Ta", 0.6405, 0.1442, 0.9343], ["O", 0.302, 0.4583, 0.9192], ["O", 0.3538, 0.7887, 0.9073], ["Si", 0.8129, 0.6335, 0.7177], ["O", 0.6586, 0.8482, 0.646], ["O", 0.8518, 0.5906, 0.7486], ["O", 0.7163, 0.7027, 0.7247], ["O", 0.6507, 0.9885, 0.6995], ["Si", 0.0521, 0.3955, 0.776], ["N", 0.6914, 0.8654, 0.957], ["Ta", 0.3004, 0.5847, 0.8242], ["N", 0.3081, 0.0611, 0.8059], ["O", 0.2298, 0.514, 0.6884], ["Ta", 0.5592, 0.1512, 0.766], ["O", 0.2557, 0.2293, 0.7583], ["N", 0.0421, 0.5064, 0.6531], ["O", 0.0585, 0.2791, 0.9047], ["O", 0.1059, 0.5268, 0.9147], ["Ta", 0.2447, 0.7136, 0.7465], ["Ta", 0.1699, 0.6842, 0.8914], ["O", 0.7955, 0.3197, 0.918], ["N", 0.5056, 0.9912, 0.7925], ["O", 0.5425, 0.0099, 0.8529], ["Si", 0.6849, 0.1489, 0.7085], ["O", 0.6986, 0.3724, 0.6478], ["O", 0.0144, 0.0726, 0.8673], ["O", 0.3521, 0.7149, 0.648], ["Si", 0.839, 0.0101, 0.9481], ["O", 0.511, 0.7114, 0.6953], ["O", 0.8192, 0.1443, 0.959], ["O", 0.9554, 0.5115, 0.9608], ["N", 0.5619, 0.1872, 0.6931], ["Ta", 0.1852, 0.6708, 0.6718], ["O", 0.8321, 0.9784, 0.7333], ["O", 0.9072, 0.3961, 0.7791], ["N", 0.3536, 0.3037, 0.6958], ["O", 0.8394, 0.6983, 0.6473], ["Si", 0.4254, 0.5493, 0.9419], ["O", 0.0131, 0.6571, 0.865], ["O", 0.736, 0.5503, 0.8669], ["O", 0.388, 0.4978, 0.8341], ["N", 0.8422, 0.5691, 0.8134], ["O", 0.7593, 0.5331, 0.9304], ["Si", 0.6999, 0.3489, 0.6815], ["Si", 0.8148, 0.4315, 0.9428], ["O", 0.1133, 0.7866, 0.6517], ["Ta", 0.3948, 0.5027, 0.6881], ["N", 0.621, 0.2665, 0.8038], ["Si", 0.6056, 0.9075, 0.849], ["Ta", 0.7793, 0.4586, 0.7816], ["O", 0.4624, 0.4551, 0.9626], ["O", 0.4964, 0.4001, 0.8996], ["O", 0.2446, 0.6389, 0.8584], ["O", 0.4792, 0.1521, 0.921], ["Ta", 0.0201, 0.3209, 0.6707], ["O", 0.1983, 0.9446, 0.966], ["Ta", 0.6411, 0.8219, 0.7315], ["Si", 0.9767, 0.8082, 0.6645], ["N", 0.3961, 0.6694, 0.9599], ["Ta", 0.4165, 0.3243, 0.7359], ["N", 0.6136, 0.8127, 0.7707], ["Si", 0.8786, 0.6404, 0.8463], ["Si", 0.4351, 0.0619, 0.6699], ["O", 0.6416, 0.0122, 0.9111], ["Ta", 0.5316, 0.8692, 0.6671], ["Ta", 0.0164, 0.1054, 0.7405], ["O", 0.5544, 0.6501, 0.92], ["O", 0.4455, 0.5054, 0.7313], ["O", 0.1414, 0.6754, 0.7106], ["N", 0.7011, 0.1582, 0.7443], ["O", 0.6344, 0.8247, 0.8752], ["O", 0.1502, 0.5164, 0.7532], ["O", 0.8726, 0.1912, 0.6483], ["N", 0.0426, 0.2153, 0.7024], ["N", 0.5341, 0.0243, 0.6466], ["Ta", 0.2211, 0.0226, 0.77], ["O", 0.8934, 0.0222, 0.9141], ["O", 0.4257, 0.8066, 0.7354], ["Ta", 0.6775, 0.5878, 0.9023], ["O", 0.409, 0.1612, 0.8619], ["O", 0.7236, 0.4858, 0.6993], ["O", 0.6847, 0.3152, 0.964], ["O", 0.4754, 0.5177, 0.6517], ["O", 0.8877, 0.796, 0.8433], ["O", 0.8168, 0.2994, 0.6938], ["Ta", 0.4821, 0.1114, 0.8256], ["Ta", 0.5114, 0.8363, 0.9359], ["N", 0.1607, 0.2936, 0.6511], ["N", 0.1815, 0.1064, 0.9131], ["O", 0.9847, 0.0244, 0.9625], ["O", 0.9453, 0.7515, 0.6982], ["O", 0.8253, 0.7766, 0.899], ["N", 0.0324, 0.9799, 0.6558], ["O", 0.0382, 0.9945, 0.7717], ["O", 0.5014, 0.7869, 0.8254], ["O", 0.3905, 0.1089, 0.7443], ["O", 0.5891, 0.3619, 0.7554], ["Si", 0.1417, 0.4075, 0.9269], ["O", 0.9212, 0.7584, 0.9606], ["Ta", 0.1604, 0.1516, 0.6802], ["Ta", 0.3802, 0.2085, 0.8981], ["Ta", 0.8388, 0.9031, 0.8658], ["O", 0.3548, 0.9031, 0.6846], ["O", 0.3371, 0.1177, 0.6538], ["O", 0.7677, 0.982, 0.8374], ["O", 0.0164, 0.2434, 0.7652], ["Si", 0.5019, 0.8372, 0.7903], ["N", 0.512, 0.9822, 0.96], ["Si", 0.052, 0.1324, 0.9001], ["O", 0.1214, 0.3703, 0.9609], ["O", 0.1144, 0.8038, 0.9129], ["O", 0.1337, 0.441, 0.8072]]}, "structure_after_r2scan": {"lattice_angstrom": [[9.567, 5.524, 0.0], [-9.567, 5.524, 0.0], [0.0, 0.0, 45.99]], "sites_fractional": [["Ga", 0.0007, 0.4971, 0.6118], ["Ga", 0.1601, 0.828, 0.6094], ["Ga", 0.0027, 0.9955, 0.614], ["Ga", 0.1679, 0.3272, 0.6108], ["Ga", 0.3354, 0.6683, 0.6074], ["Ga", 0.334, 0.1577, 0.6123], ["Ga", 0.4975, 0.4993, 0.6122], ["Ga", 0.6701, 0.8319, 0.6067], ["Ga", 0.506, 0.0019, 0.6068], ["Ga", 0.6706, 0.3342, 0.6094], ["Ga", 0.831, 0.664, 0.6085], ["Ga", 0.8364, 0.1664, 0.6089], ["N", 0.1658, 0.6653, 0.5961], ["N", 0.3308, 0.9935, 0.5962], ["N", 0.1694, 0.1603, 0.5974], ["N", 0.3318, 0.498, 0.5966], ["N", 0.5023, 0.8324, 0.5939], ["N", 0.4976, 0.3303, 0.5982], ["N", 0.6622, 0.6604, 0.5955], ["N", 0.8401, 0.0, 0.5965], ["N", 0.673, 0.1707, 0.5946], ["N", 0.8378, 0.5006, 0.5959], ["N", 0.9995, 0.833, 0.5954], ["N", 0.0048, 0.3342, 0.5958], ["Ga", 0.1657, 0.6663, 0.5537], ["Ga", 0.3321, 0.9993, 0.5537], ["Ga", 0.1667, 0.165, 0.5547], ["Ga", 0.333, 0.499, 0.554], ["Ga", 0.5001, 0.8332, 0.5524], ["Ga", 0.499, 0.3328, 0.5548], ["Ga", 0.6656, 0.6649, 0.5534], ["Ga", 0.8359, 0.0009, 0.5539], ["Ga", 0.6685, 0.1681, 0.5529], ["Ga", 0.8349, 0.5003, 0.5538], ["Ga", 0.0002, 0.8344, 0.5537], ["Ga", 0.0013, 0.3344, 0.5539], ["N", 0.0, 0.5, 0.5397], ["N", 0.1667, 0.8333, 0.5397], ["N", 0.0, 0.0, 0.5397], ["N", 0.1667, 0.3333, 0.5397], ["N", 0.3333, 0.6667, 0.5397], ["N", 0.3333, 0.1667, 0.5397], ["N", 0.5, 0.5, 0.5397], ["N", 0.6667, 0.8333, 0.5397], ["N", 0.5, 0.0, 0.5397], ["N", 0.6667, 0.3333, 0.5397], ["N", 0.8333, 0.6667, 0.5397], ["N", 0.8333, 0.1667, 0.5397], ["Ga", 0.0, 0.5, 0.4971], ["Ga", 0.1667, 0.8333, 0.4971], ["Ga", 0.0, 0.0, 0.4971], ["Ga", 0.1667, 0.3333, 0.4971], ["Ga", 0.3333, 0.6667, 0.4971], ["Ga", 0.3333, 0.1667, 0.4971], ["Ga", 0.5, 0.5, 0.4971], ["Ga", 0.6667, 0.8333, 0.4971], ["Ga", 0.5, 0.0, 0.4971], ["Ga", 0.6667, 0.3333, 0.4971], ["Ga", 0.8333, 0.6667, 0.4971], ["Ga", 0.8333, 0.1667, 0.4971], ["N", 0.1667, 0.6667, 0.4832], ["N", 0.3333, 1.0, 0.4832], ["N", 0.1667, 0.1667, 0.4832], ["N", 0.3333, 0.5, 0.4832], ["N", 0.5, 0.8333, 0.4832], ["N", 0.5, 0.3333, 0.4832], ["N", 0.6667, 0.6667, 0.4832], ["N", 0.8333, 1.0, 0.4832], ["N", 0.6667, 0.1667, 0.4832], ["N", 0.8333, 0.5, 0.4832], ["N", 0.0, 0.8333, 0.4832], ["N", 1.0, 0.3333, 0.4832], ["Ga", 0.1667, 0.6667, 0.4407], ["Ga", 0.3333, 1.0, 0.4407], ["Ga", 0.1667, 0.1667, 0.4407], ["Ga", 0.3333, 0.5, 0.4407], ["Ga", 0.5, 0.8333, 0.4407], ["Ga", 0.5, 0.3333, 0.4407], ["Ga", 0.6667, 0.6667, 0.4407], ["Ga", 0.8333, 1.0, 0.4407], ["Ga", 0.6667, 0.1667, 0.4407], ["Ga", 0.8333, 0.5, 0.4407], ["Ga", 0.0, 0.8333, 0.4407], ["Ga", 1.0, 0.3333, 0.4407], ["N", 0.0, 0.5, 0.4267], ["N", 0.1667, 0.8333, 0.4267], ["N", 0.0, 0.0, 0.4267], ["N", 0.1667, 0.3333, 0.4267], ["N", 0.3333, 0.6667, 0.4267], ["N", 0.3333, 0.1667, 0.4267], ["N", 0.5, 0.5, 0.4267], ["N", 0.6667, 0.8333, 0.4267], ["N", 0.5, 0.0, 0.4267], ["N", 0.6667, 0.3333, 0.4267], ["N", 0.8333, 0.6667, 0.4267], ["N", 0.8333, 0.1667, 0.4267], ["Ga", 0.0, 0.5, 0.3842], ["Ga", 0.1667, 0.8333, 0.3842], ["Ga", 0.0, 0.0, 0.3842], ["Ga", 0.1667, 0.3333, 0.3842], ["Ga", 0.3333, 0.6667, 0.3842], ["Ga", 0.3333, 0.1667, 0.3842], ["Ga", 0.5, 0.5, 0.3842], ["Ga", 0.6667, 0.8333, 0.3842], ["Ga", 0.5, 0.0, 0.3842], ["Ga", 0.6667, 0.3333, 0.3842], ["Ga", 0.8333, 0.6667, 0.3842], ["Ga", 0.8333, 0.1667, 0.3842], ["N", 0.1667, 0.6667, 0.3703], ["N", 0.3333, 1.0, 0.3703], ["N", 0.1667, 0.1667, 0.3703], ["N", 0.3333, 0.5, 0.3703], ["N", 0.5, 0.8333, 0.3703], ["N", 0.5, 0.3333, 0.3703], ["N", 0.6667, 0.6667, 0.3703], ["N", 0.8333, 1.0, 0.3703], ["N", 0.6667, 0.1667, 0.3703], ["N", 0.8333, 0.5, 0.3703], ["N", 0.0, 0.8333, 0.3703], ["N", 1.0, 0.3333, 0.3703], ["H", 0.3333, 1.0, 0.3481], ["H", 0.1667, 0.1667, 0.3481], ["H", 0.3333, 0.5, 0.3481], ["H", 0.5, 0.8333, 0.3481], ["H", 0.6667, 0.6667, 0.3481], ["H", 0.6667, 0.1667, 0.3481], ["H", 0.8333, 0.5, 0.3481], ["H", 0.0, 0.8333, 0.3481], ["H", 1.0, 0.3333, 0.3481], ["Ga", 0.9949, 0.5025, 0.9987], ["Ga", 0.1703, 0.8441, 0.0011], ["Ga", 0.9974, 0.0033, 0.0024], ["Ga", 0.1611, 0.3415, 0.9981], ["Ga", 0.3382, 0.6668, 0.9985], ["Ga", 0.3321, 0.166, 0.0059], ["Ga", 0.4962, 0.4983, 0.0008], ["Ga", 0.6649, 0.8346, 0.9974], ["Ga", 0.5014, 0.9966, 0.0002], ["Ga", 0.6682, 0.3343, 0.0035], ["Ga", 0.8429, 0.6803, 0.9978], ["Ga", 0.8307, 0.1672, 0.0004], ["N", 0.1679, 0.671, 0.0111], ["N", 0.3396, 0.004, 0.0156], ["N", 0.1673, 0.1742, 0.0127], ["N", 0.3289, 0.4983, 0.0146], ["N", 0.5006, 0.8318, 0.0147], ["N", 0.4995, 0.333, 0.0147], ["N", 0.6682, 0.6678, 0.0118], ["N", 0.8309, 0.0018, 0.0149], ["N", 0.6657, 0.1653, 0.015], ["N", 0.8322, 0.5087, 0.0142], ["N", 0.004, 0.8408, 0.0156], ["N", 0.9944, 0.3362, 0.014], ["Ga", 0.1674, 0.6668, 0.0553], ["Ga", 0.3348, 0.9994, 0.0577], ["Ga", 0.1655, 0.1684, 0.0567], ["Ga", 0.3322, 0.5, 0.0563], ["Ga", 0.5006, 0.8327, 0.0563], ["Ga", 0.501, 0.3346, 0.0575], ["Ga", 0.668, 0.668, 0.0552], ["Ga", 0.8315, 0.9997, 0.0566], ["Ga", 0.6667, 0.1653, 0.0569], ["Ga", 0.8343, 0.5027, 0.0564], ["Ga", 0.9998, 0.8333, 0.0572], ["Ga", 0.9988, 0.3336, 0.0562], ["N", 0.0, 0.5, 0.0704], ["N", 0.1667, 0.8333, 0.0704], ["N", 0.0, 0.0, 0.0704], ["N", 0.1667, 0.3333, 0.0704], ["N", 0.3333, 0.6667, 0.0704], ["N", 0.3333, 0.1667, 0.0704], ["N", 0.5, 0.5, 0.0704], ["N", 0.6667, 0.8333, 0.0704], ["N", 0.5, 0.0, 0.0704], ["N", 0.6667, 0.3333, 0.0704], ["N", 0.8333, 0.6667, 0.0704], ["N", 0.8333, 0.1667, 0.0704], ["Ga", 0.0, 0.5, 0.1129], ["Ga", 0.1667, 0.8333, 0.1129], ["Ga", 0.0, 0.0, 0.1129], ["Ga", 0.1667, 0.3333, 0.1129], ["Ga", 0.3333, 0.6667, 0.1129], ["Ga", 0.3333, 0.1667, 0.1129], ["Ga", 0.5, 0.5, 0.1129], ["Ga", 0.6667, 0.8333, 0.1129], ["Ga", 0.5, 0.0, 0.1129], ["Ga", 0.6667, 0.3333, 0.1129], ["Ga", 0.8333, 0.6667, 0.1129], ["Ga", 0.8333, 0.1667, 0.1129], ["N", 0.1667, 0.6667, 0.1269], ["N", 0.3333, 1.0, 0.1269], ["N", 0.1667, 0.1667, 0.1269], ["N", 0.3333, 0.5, 0.1269], ["N", 0.5, 0.8333, 0.1269], ["N", 0.5, 0.3333, 0.1269], ["N", 0.6667, 0.6667, 0.1269], ["N", 0.8333, 1.0, 0.1269], ["N", 0.6667, 0.1667, 0.1269], ["N", 0.8333, 0.5, 0.1269], ["N", 0.0, 0.8333, 0.1269], ["N", 1.0, 0.3333, 0.1269], ["Ga", 0.1667, 0.6667, 0.1694], ["Ga", 0.3333, 1.0, 0.1694], ["Ga", 0.1667, 0.1667, 0.1694], ["Ga", 0.3333, 0.5, 0.1694], ["Ga", 0.5, 0.8333, 0.1694], ["Ga", 0.5, 0.3333, 0.1694], ["Ga", 0.6667, 0.6667, 0.1694], ["Ga", 0.8333, 1.0, 0.1694], ["Ga", 0.6667, 0.1667, 0.1694], ["Ga", 0.8333, 0.5, 0.1694], ["Ga", 0.0, 0.8333, 0.1694], ["Ga", 1.0, 0.3333, 0.1694], ["N", 0.0, 0.5, 0.1833], ["N", 0.1667, 0.8333, 0.1833], ["N", 0.0, 0.0, 0.1833], ["N", 0.1667, 0.3333, 0.1833], ["N", 0.3333, 0.6667, 0.1833], ["N", 0.3333, 0.1667, 0.1833], ["N", 0.5, 0.5, 0.1833], ["N", 0.6667, 0.8333, 0.1833], ["N", 0.5, 0.0, 0.1833], ["N", 0.6667, 0.3333, 0.1833], ["N", 0.8333, 0.6667, 0.1833], ["N", 0.8333, 0.1667, 0.1833], ["Ga", 0.0, 0.5, 0.2259], ["Ga", 0.1667, 0.8333, 0.2259], ["Ga", 0.0, 0.0, 0.2259], ["Ga", 0.1667, 0.3333, 0.2259], ["Ga", 0.3333, 0.6667, 0.2259], ["Ga", 0.3333, 0.1667, 0.2259], ["Ga", 0.5, 0.5, 0.2259], ["Ga", 0.6667, 0.8333, 0.2259], ["Ga", 0.5, 0.0, 0.2259], ["Ga", 0.6667, 0.3333, 0.2259], ["Ga", 0.8333, 0.6667, 0.2259], ["Ga", 0.8333, 0.1667, 0.2259], ["N", 0.1667, 0.6667, 0.2398], ["N", 0.3333, 1.0, 0.2398], ["N", 0.1667, 0.1667, 0.2398], ["N", 0.3333, 0.5, 0.2398], ["N", 0.5, 0.8333, 0.2398], ["N", 0.5, 0.3333, 0.2398], ["N", 0.6667, 0.6667, 0.2398], ["N", 0.8333, 1.0, 0.2398], ["N", 0.6667, 0.1667, 0.2398], ["N", 0.8333, 0.5, 0.2398], ["N", 0.0, 0.8333, 0.2398], ["N", 1.0, 0.3333, 0.2398], ["H", 0.3333, 1.0, 0.262], ["H", 0.1667, 0.1667, 0.262], ["H", 0.3333, 0.5, 0.262], ["H", 0.5, 0.8333, 0.262], ["H", 0.6667, 0.6667, 0.262], ["H", 0.6667, 0.1667, 0.262], ["H", 0.8333, 0.5, 0.262], ["H", 0.0, 0.8333, 0.262], ["H", 1.0, 0.3333, 0.262], ["O", 0.1137, 0.0361, 0.7157], ["Ta", 0.0591, 0.897, 0.9381], ["O", 0.3267, 0.6957, 0.7875], ["O", 0.1846, 0.8315, 0.7629], ["Ta", 0.6345, 0.1406, 0.9337], ["O", 0.2936, 0.4517, 0.919], ["O", 0.3466, 0.7851, 0.9071], ["Si", 0.801, 0.6254, 0.7178], ["O", 0.6509, 0.8439, 0.6459], ["O", 0.8388, 0.5801, 0.7486], ["O", 0.7039, 0.694, 0.7244], ["O", 0.6389, 0.9826, 0.6999], ["Si", 0.0408, 0.3882, 0.7764], ["N", 0.6839, 0.8612, 0.9568], ["Ta", 0.2935, 0.5763, 0.824], ["N", 0.3051, 0.0663, 0.8044], ["O", 0.2192, 0.5113, 0.6892], ["Ta", 0.5425, 0.143, 0.7661], ["O", 0.2412, 0.2234, 0.7572], ["N", 0.0342, 0.5036, 0.6531], ["O", 0.0493, 0.2739, 0.9047], ["O", 0.0982, 0.5221, 0.9148], ["Ta", 0.2338, 0.7057, 0.747], ["Ta", 0.1614, 0.6767, 0.8907], ["O", 0.7889, 0.3166, 0.918], ["N", 0.4951, 0.9843, 0.7933], ["O", 0.5352, 0.0044, 0.8535], ["Si", 0.6718, 0.1427, 0.7091], ["O", 0.6917, 0.3658, 0.6479], ["O", 0.0075, 0.0686, 0.8674], ["O", 0.3433, 0.7097, 0.648], ["Si", 0.8322, 0.0052, 0.9481], ["O", 0.4993, 0.703, 0.6947], ["O", 0.8139, 0.1405, 0.9589], ["O", 0.9476, 0.507, 0.9608], ["N", 0.5508, 0.1802, 0.6927], ["Ta", 0.1773, 0.6675, 0.6725], ["O", 0.818, 0.9697, 0.7331], ["O", 0.897, 0.39, 0.7801], ["N", 0.344, 0.2961, 0.6959], ["O", 0.8311, 0.6941, 0.647], ["Si", 0.4166, 0.5451, 0.9416], ["O", 0.0049, 0.6497, 0.8648], ["O", 0.7288, 0.5447, 0.867], ["O", 0.3849, 0.4909, 0.8316], ["N", 0.8332, 0.5628, 0.8135], ["O", 0.7499, 0.5281, 0.9306], ["Si", 0.6893, 0.3418, 0.6816], ["Si", 0.8063, 0.4274, 0.9429], ["O", 0.1039, 0.7804, 0.6515], ["Ta", 0.3809, 0.4929, 0.6872], ["N", 0.6125, 0.2592, 0.8046], ["Si", 0.5963, 0.9008, 0.8493], ["Ta", 0.7672, 0.4497, 0.7821], ["O", 0.4539, 0.4513, 0.9626], ["O", 0.4876, 0.3959, 0.8983], ["O", 0.2364, 0.626, 0.8591], ["O", 0.4763, 0.1512, 0.9198], ["Ta", 0.014, 0.319, 0.671], ["O", 0.1945, 0.9406, 0.9657], ["Ta", 0.6279, 0.8127, 0.7318], ["Si", 0.9676, 0.8021, 0.6646], ["N", 0.387, 0.6654, 0.9594], ["Ta", 0.4052, 0.3196, 0.7359], ["N", 0.6025, 0.8047, 0.7709], ["Si", 0.8698, 0.6338, 0.8462], ["Si", 0.4254, 0.0547, 0.6697], ["O", 0.6349, 0.0073, 0.9111], ["Ta", 0.5246, 0.8623, 0.6674], ["Ta", 0.0019, 0.0974, 0.7406], ["O", 0.545, 0.6456, 0.9199], ["O", 0.4334, 0.4991, 0.7305], ["O", 0.13, 0.67, 0.7111], ["N", 0.685, 0.1501, 0.7449], ["O", 0.6262, 0.8194, 0.8757], ["O", 0.1372, 0.5076, 0.7532], ["O", 0.8688, 0.1912, 0.6481], ["N", 0.0311, 0.2076, 0.7024], ["N", 0.5241, 0.016, 0.6466], ["Ta", 0.2103, 0.0177, 0.7693], ["O", 0.8844, 0.0177, 0.9141], ["O", 0.4144, 0.7962, 0.7351], ["Ta", 0.6685, 0.5824, 0.9021], ["O", 0.3928, 0.1498, 0.862], ["O", 0.7108, 0.4788, 0.6992], ["O", 0.677, 0.3112, 0.964], ["O", 0.4677, 0.5123, 0.6515], ["O", 0.8813, 0.7902, 0.8434], ["O", 0.8047, 0.2922, 0.6944], ["Ta", 0.4736, 0.1044, 0.8256], ["Ta", 0.5025, 0.8318, 0.9351], ["N", 0.1584, 0.2954, 0.6519], ["N", 0.1709, 0.0993, 0.9138], ["O", 0.9779, 0.0198, 0.9624], ["O", 0.9332, 0.7424, 0.6981], ["O", 0.8147, 0.771, 0.8988], ["N", 0.0244, 0.9746, 0.6557], ["O", 0.0262, 0.9867, 0.7712], ["O", 0.4917, 0.78, 0.826], ["O", 0.3769, 0.1001, 0.743], ["O", 0.5758, 0.3505, 0.7564], ["Si", 0.1336, 0.4025, 0.9267], ["O", 0.9155, 0.7548, 0.9604], ["Ta", 0.1493, 0.1441, 0.6806], ["Ta", 0.3713, 0.2039, 0.8977], ["Ta", 0.8322, 0.8985, 0.8654], ["O", 0.3426, 0.8958, 0.6843], ["O", 0.329, 0.1114, 0.6532], ["O", 0.7582, 0.9742, 0.8372], ["O", 0.0013, 0.2352, 0.7652], ["Si", 0.4924, 0.8304, 0.7908], ["N", 0.5045, 0.979, 0.9595], ["Si", 0.043, 0.127, 0.9004], ["O", 0.1152, 0.3665, 0.9608], ["O", 0.1077, 0.7997, 0.9126], ["O", 0.1261, 0.4324, 0.8071]]}, "definitions": "The barrier for holes is the channel's valence edge less the insulator's, and that for electrons is the insulator's conduction edge less the channel's. By our own rule, the glass's valence edge passes over one filled level for every 20 anions, which in oxides usually puts it 0.2 to 0.7 eV under the highest, and with nitrogen can put it further. Its conduction edge passes over up to as many empty levels that are spread over fewer than ten atoms.", "notes_on_the_results": {"known_limit": "Against 12 measured cases on GaN and SiC, ten of this method's conduction edges were within about 0.8 eV, as often high as low. MgO's was about 3 eV too low, and that of an oxide of Al and Ti 1.5 eV too high. So a change in the barrier for electrons between insulators was no better than predicting none. "}, "run_times": ["r²SCAN and HSE06 on the channel's crystal (4 atoms): 11 s on 16 vCPUs (Intel Xeon).", "melt, quench and vibrations of the glass with PET-MAD, 6 runs (108 atoms): 2,332 to 2,418 s each on 4 vCPUs (AMD EPYC).", "r²SCAN relaxation of the glass in the DFT code, 6 runs (108 atoms): 131 to 541 s each on 16 vCPUs (AMD EPYC).", "levels of the glass in the DFT code, once with HSE06 and twice with dielectric-dependent PBE0, 6 runs (108 atoms): 228 to 538 s each on 16 vCPUs (AMD EPYC, Intel Xeon).", "melt and quench of the insulator on the channel with PET-MAD, 10 runs (284 atoms): 704 to 1,969 s each on 16 vCPUs (AMD EPYC, Intel Xeon).", "r²SCAN relaxation of the stack in the DFT code, 10 runs (374 atoms): 364 to 1,286 s each on 16 vCPUs (AMD EPYC, Intel Xeon)."]}